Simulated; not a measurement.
{"material": "amorphous SiO₂/largely crystalline HfO₂ with an oxide layer of Ce, at 10.9×10¹⁴ cations/cm²", "family": "thinner and thicker dipole layers between amorphous silica and largely crystalline hafnia", "design": {"dopant": "Ce", "codopant": null, "share": 50, "cations": 12}, "added_cations_1e14_per_cm2": {"Ce": 10.88}, "method": "Learned potentials made this structure. NEP89 quenched the two films, and PET-MAD relaxed them, and then, with every mass set to 25 u, melted the middle of the stack at 5000 K, held it at 3200 K for 4.5 ps, cooled it to 1400 K in 9 ps and then to 100 K, and relaxed it. r²SCAN at 500 eV (PAW, Γ point, dipole correction) then relaxed it for up to 12 steps, towards 0.12 eV/Å. Atoms tagged 0 stayed where the potentials put them, and those tagged 2 moved as one body. The undoped stacks' and crystalline oxides' values were calculated beforehand in the DFT code, with the same PAW files. A threshold shift is the vacuum step of a blank, which is the same stack with a layer of HfO₂, less this stack's. The blank's layer has as many cations as this one. What HSE06 adds to the blank is taken from a blank with eight. No cell was tested for whether bonds still join the silica to the hafnia.", "check_against_measurements": "At this dose the method failed its check. With La, Al and Y, mean shifts from the blank were 0.37 V off, where predicting no shift gives 0.29, though the three came out in the measured order. From the stack with no layer, which wasn't the check's zero, they were 0.20 V off. The measured values were interpolated or scaled from other doses, and the other elements and quantities are unchecked at this one. No measured shift was compared for Ce.", "limits": "There is no silicon channel, gate metal or fixed charge, and the layer was put at the interface by hand. The potentials have no explicit long-range electrostatics. PET-MAD's energies favour large dipoles more than r²SCAN's do, so it probably exaggerates differences between layers. The slab's free faces can set its gap. The melt's height is fixed by an assumed volume for each oxide, which the added thickness mostly repeats.", "note": "This is one small glass. Its step scatters from glass to glass by 0.6 to 1.2 V, depending on the layer, so only the mean of many is a prediction. A state's shares are as the DFT code divides it among the atoms, and another division would give other shares.", "zero_of_the_shifts": "The blank only adds HfO₂ to HfO₂, which should shift nothing, yet its vacuum step lies 0.41 ± 0.05 V from that of the stack with no layer, for an unknown cause. So the zero of these shifts is unsure by about that much, and those from the blank were mostly more negative than the measured ones.", "threshold_shift_of_all_cells_V": {"mean": -0.742, "standard_error": 0.063, "cells": 125, "mean_from_the_stack_with_no_layer": -0.341}, "r2SCAN": {"vacuum_step_hafnia_less_silica_eV": -1.136, "slab_gap_eV": 1.677, "highest_filled_state_shares": {"Si": 0.0, "O": 0.93, "Hf": 0.03, "Ce": 0.04}, "lowest_empty_state_shares": {"Si": 0.0, "O": 0.03, "Hf": 0.0, "Ce": 0.97}, "threshold_shift_V": -0.318, "largest_force_left_eV_per_angstrom": 0.112, "dopants": {"Ce": {"effective_coordination_number": 5.29, "oxygen_bond_angstrom": 2.254, "share_of_its_oxygens_on_Si": 0.35, "share_of_its_oxygens_on_Hf": 0.42}}, "Si_O_Si_bridges": 41, "oxygens_on_one_Si": 14, "O_O_bonds": 0}, "structure_from_the_learned_potentials": {"cell_angstrom": [10.5, 10.5, 31.0], "elements": "Si O Si O O O O O O Si O O Si O O O Si O O O Si O O O Si O O O O O Si O Si Si Si Si Si Si O O O O O Si Si O O O Si O O Si O Si Si O O Si O Si O O O O Si O O O O O Si O O O O Hf O O O O Hf O O Hf O Hf Hf O O O O O Hf O Hf O Hf O Hf Hf Hf O Hf O Hf O Hf O Hf O O Hf O O Hf O Hf O O O O O O Hf Hf Hf Hf O O O O Hf O O O O O O O O O Hf O O O O Ce O O O Ce O O Ce O Ce O Ce O O Ce O Ce O Ce O O O O Ce O O Ce Ce O O O O O Ce", "tags": "110101100111101110000000111110101111000111001001001010011001101110010001122221121222121211112112111212122211222112112211121112211222222211112212111111111111111111111111111111111111", "positions_angstrom": [[8.517, 1.63, 11.674], [3.446, 10.244, 12.288], [9.562, 9.841, 6.545], [0.452, 6.802, 10.846], [8.583, 8.67, 5.937], [10.078, 2.088, 11.739], [6.588, 7.359, 17.702], [3.155, 3.699, 8.1], [9.185, 4.072, 5.84], [3.234, 1.876, 15.698], [3.431, 0.527, 9.805], [2.574, 5.603, 14.272], [7.493, 7.218, 9.587], [2.905, 9.26, 7.833], [3.817, 8.518, 10.261], [5.644, 3.622, 9.701], [2.843, 9.548, 9.432], [1.441, 1.63, 7.536], [7.373, 2.01, 6.02], [2.531, 6.176, 7.55], [7.741, 3.559, 6.471], [5.068, 5.57, 7.83], [2.299, 7.861, 5.609], [6.284, 1.317, 8.291], [4.048, 0.948, 11.285], [1.37, 2.846, 9.846], [7.701, 8.254, 10.817], [5.238, 4.903, 12.064], [5.306, 6.199, 14.582], [8.574, 0.166, 7.562], [8.524, 9.204, 11.848], [7.752, 3.458, 8.127], [3.655, 8.656, 11.885], [6.831, 2.635, 9.187], [5.273, 5.008, 10.458], [0.441, 1.384, 15.934], [7.122, 0.737, 7.035], [2.515, 6.272, 5.932], [0.587, 4.054, 7.556], [2.197, 8.039, 12.35], [3.598, 2.435, 11.675], [3.762, 5.448, 9.973], [2.121, 0.061, 5.632], [1.067, 1.28, 5.967], [9.605, 5.888, 10.845], [4.037, 5.784, 5.456], [10.129, 0.573, 5.632], [1.371, 9.238, 10.132], [3.575, 5.255, 8.384], [0.416, 9.106, 7.057], [8.569, 0.11, 11.13], [7.108, 8.424, 6.636], [10.033, 4.382, 10.648], [5.492, 5.781, 6.269], [1.964, 9.177, 6.507], [6.29, 6.268, 10.163], [4.875, 8.02, 12.679], [1.657, 3.068, 8.272], [7.347, 8.009, 8.196], [0.548, 3.263, 11.195], [8.804, 6.303, 9.482], [6.373, 9.893, 6.476], [6.575, 0.941, 15.597], [10.454, 2.526, 14.905], [0.901, 8.251, 11.363], [0.985, 2.749, 5.258], [1.237, 5.369, 5.384], [0.405, 1.956, 17.456], [6.233, 7.219, 6.003], [6.572, 4.59, 5.943], [0.334, 4.105, 5.955], [10.102, 8.813, 12.2], [0.66, 7.051, 22.172], [2.351, 8.212, 23.922], [0.588, 3.279, 25.737], [4.1, 7.098, 24.208], [5.845, 5.692, 23.723], [0.608, 1.878, 22.1], [4.783, 9.708, 18.084], [7.604, 0.472, 25.674], [5.836, 9.68, 21.594], [4.096, 3.283, 25.735], [0.594, 0.47, 25.68], [4.093, 1.847, 24.21], [8.064, 1.943, 17.62], [0.6, 7.096, 24.215], [9.384, 2.775, 21.514], [7.592, 3.281, 25.733], [9.442, 1.101, 20.269], [1.767, 6.452, 20.091], [5.276, 2.845, 19.265], [5.72, 3.906, 16.917], [9.342, 4.431, 25.31], [4.128, 1.828, 14.362], [5.746, 2.716, 21.191], [2.338, 0.435, 23.725], [9.375, 6.364, 21.349], [7.741, 9.082, 13.264], [9.591, 0.601, 18.232], [2.342, 4.43, 25.31], [2.35, 8.078, 21.326], [5.844, 2.963, 23.915], [4.742, 7.657, 18.555], [4.092, 5.722, 25.676], [0.59, 1.845, 24.208], [4.106, 8.53, 25.737], [5.788, 5.886, 21.396], [3.742, 9.613, 21.728], [5.845, 4.432, 25.304], [7.599, 8.531, 25.735], [5.85, 8.215, 23.913], [8.054, 7.979, 18.894], [1.44, 5.557, 17.293], [9.343, 5.691, 23.729], [2.461, 0.734, 21.521], [9.116, 4.595, 16.081], [9.353, 9.683, 25.306], [9.353, 8.213, 23.922], [9.377, 7.943, 17.345], [2.619, 0.84, 19.611], [7.569, 6.792, 22.119], [0.604, 8.528, 25.742], [2.564, 3.778, 19.669], [2.77, 10.272, 17.974], [9.512, 10.038, 21.642], [7.595, 1.847, 24.204], [5.852, 9.68, 25.305], [7.627, 2.063, 22.134], [7.698, 9.595, 22.16], [5.847, 0.438, 23.723], [7.591, 5.724, 25.682], [7.6, 7.098, 24.209], [4.096, 0.472, 25.678], [2.341, 2.959, 23.925], [9.348, 0.438, 23.718], [2.336, 5.687, 23.727], [3.925, 6.934, 22.06], [3.881, 1.492, 17.142], [6.064, 8.106, 20.259], [8.785, 6.2, 19.481], [0.594, 5.72, 25.687], [2.351, 9.681, 25.31], [0.408, 7.178, 15.136], [9.342, 2.965, 23.917], [7.818, 6.991, 14.911], [1.962, 0.781, 15.703], [3.907, 4.194, 18.081], [2.909, 8.5, 19.361], [4.056, 1.817, 22.117], [7.014, 4.326, 21.073], [6.746, 5.592, 16.253], [4.255, 6.383, 17.035], [4.77, 5.864, 19.579], [6.162, 1.024, 18.018], [8.666, 6.078, 12.155], [3.44, 3.887, 13.247], [4.482, 4.317, 21.743], [3.509, 7.449, 15.073], [9.429, 8.406, 20.502], [2.657, 3.393, 15.754], [8.064, 2.616, 15.231], [10.242, 4.495, 21.25], [6.704, 6.537, 12.992], [5.608, 0.728, 11.664], [0.981, 7.468, 18.118], [7.055, 4.22, 14.466], [7.889, 9.986, 18.497], [4.583, 9.282, 15.029], [7.835, 1.673, 13.146], [9.396, 8.424, 15.133], [6.013, 0.706, 20.436], [0.706, 9.803, 18.349], [2.354, 4.812, 21.398], [5.735, 0.074, 13.802], [1.449, 3.828, 12.417], [9.82, 0.175, 15.981], [7.741, 2.399, 10.481], [1.06, 9.674, 21.636], [2.442, 8.475, 16.801], [0.608, 4.774, 15.516]]}, "structure_after_r2SCAN": {"cell_angstrom": [10.5, 10.5, 31.0], "elements": "Si O Si O O O O O O Si O O Si O O O Si O O O Si O O O Si O O O O O Si O Si Si Si Si Si Si O O O O O Si Si O O O Si O O Si O Si Si O O Si O Si O O O O Si O O O O O Si O O O O Hf O O O O Hf O O Hf O Hf Hf O O O O O Hf O Hf O Hf O Hf Hf Hf O Hf O Hf O Hf O Hf O O Hf O O Hf O Hf O O O O O O Hf Hf Hf Hf O O O O Hf O O O O O O O O O Hf O O O O Ce O O O Ce O O Ce O Ce O Ce O O Ce O Ce O Ce O O O O Ce O O Ce Ce O O O O O Ce", "tags": "110101100111101110000000111110101111000111001001001010011001101110010001122221121222121211112112111212122211222112112211121112211222222211112212111111111111111111111111111111111111", "positions_angstrom": [[8.629, 1.584, 11.585], [3.716, 10.106, 12.218], [9.562, 9.841, 6.545], [0.615, 6.747, 10.702], [8.583, 8.67, 5.937], [10.168, 2.075, 11.714], [6.758, 7.479, 17.421], [3.155, 3.699, 8.1], [9.185, 4.072, 5.84], [3.429, 1.805, 15.38], [3.531, 0.455, 9.747], [2.94, 5.582, 14.109], [7.568, 7.201, 9.56], [2.905, 9.26, 7.833], [3.894, 8.424, 10.176], [5.674, 3.579, 9.692], [2.912, 9.499, 9.412], [1.441, 1.63, 7.536], [7.373, 2.01, 6.02], [2.531, 6.176, 7.55], [7.741, 3.559, 6.471], [5.068, 5.57, 7.83], [2.299, 7.861, 5.609], [6.284, 1.317, 8.291], [4.166, 0.866, 11.199], [1.443, 2.812, 9.844], [7.781, 8.22, 10.803], [5.365, 4.82, 12.01], [5.777, 6.413, 14.83], [8.574, 0.166, 7.562], [8.653, 9.145, 11.803], [7.752, 3.458, 8.127], [3.803, 8.509, 11.804], [6.86, 2.605, 9.178], [5.355, 4.993, 10.407], [0.671, 1.331, 15.58], [7.122, 0.737, 7.035], [2.515, 6.272, 5.932], [0.587, 4.054, 7.556], [2.308, 7.985, 12.283], [3.55, 2.295, 11.59], [3.822, 5.428, 9.98], [2.121, 0.061, 5.632], [1.067, 1.28, 5.967], [9.74, 5.868, 10.705], [4.037, 5.784, 5.456], [10.129, 0.573, 5.632], [1.446, 9.232, 10.117], [3.575, 5.255, 8.384], [0.416, 9.106, 7.057], [8.726, 0.053, 11.079], [7.108, 8.424, 6.636], [10.096, 4.34, 10.511], [5.492, 5.781, 6.269], [1.964, 9.177, 6.507], [6.4, 6.209, 10.116], [4.942, 7.744, 12.601], [1.657, 3.068, 8.272], [7.347, 8.009, 8.196], [0.608, 3.266, 11.16], [8.909, 6.337, 9.384], [6.373, 9.893, 6.476], [6.778, 1.009, 15.492], [10.575, 2.533, 14.682], [1.024, 8.18, 11.291], [0.985, 2.749, 5.258], [1.237, 5.369, 5.384], [0.817, 1.794, 17.13], [6.233, 7.219, 6.003], [6.572, 4.59, 5.943], [0.334, 4.105, 5.955], [10.224, 8.709, 12.15], [0.929, 6.922, 21.849], [2.612, 8.128, 23.616], [0.849, 3.194, 25.432], [4.361, 7.014, 23.903], [6.107, 5.608, 23.417], [0.876, 1.85, 21.804], [4.979, 9.712, 17.869], [7.865, 0.388, 25.368], [6.077, 9.668, 21.38], [4.357, 3.198, 25.43], [0.856, 0.386, 25.374], [4.355, 1.763, 23.905], [8.386, 1.947, 17.35], [0.861, 7.011, 23.91], [9.619, 2.73, 21.249], [7.853, 3.197, 25.427], [9.712, 1.053, 20.001], [2.062, 6.405, 19.74], [5.584, 2.762, 18.946], [6.041, 4.04, 16.653], [9.604, 4.347, 25.005], [4.451, 1.809, 14.133], [6.01, 2.63, 20.892], [2.6, 0.351, 23.42], [9.592, 6.286, 21.014], [7.935, 9.104, 13.249], [9.887, 0.602, 17.991], [2.603, 4.346, 25.005], [2.576, 8.01, 21.037], [6.105, 2.879, 23.61], [4.979, 7.676, 18.406], [4.354, 5.638, 25.371], [0.851, 1.761, 23.903], [4.368, 8.446, 25.431], [6.095, 5.779, 21.1], [3.975, 9.535, 21.415], [6.106, 4.348, 24.999], [7.861, 8.447, 25.429], [6.112, 8.131, 23.608], [8.272, 8.003, 18.676], [1.56, 5.316, 17.031], [9.604, 5.607, 23.424], [2.693, 0.665, 21.262], [9.324, 4.502, 16.004], [9.614, 9.599, 25.0], [9.615, 8.129, 23.616], [9.589, 7.777, 17.122], [2.77, 0.869, 19.367], [7.829, 6.711, 21.837], [0.866, 8.444, 25.437], [2.879, 3.772, 19.371], [2.949, 10.271, 17.768], [9.751, 9.972, 21.366], [7.856, 1.763, 23.899], [6.114, 9.596, 25.0], [7.883, 1.934, 21.84], [7.95, 9.498, 21.884], [6.109, 0.354, 23.417], [7.852, 5.64, 25.377], [7.861, 7.014, 23.904], [4.358, 0.388, 25.373], [2.602, 2.875, 23.62], [9.61, 0.354, 23.413], [2.598, 5.603, 23.421], [4.165, 6.84, 21.719], [4.012, 1.432, 16.841], [6.328, 8.108, 20.028], [8.762, 6.128, 19.211], [0.855, 5.636, 25.382], [2.613, 9.597, 25.005], [0.794, 7.081, 15.109], [9.603, 2.881, 23.611], [8.35, 6.903, 14.74], [2.147, 0.782, 15.122], [4.221, 4.227, 17.77], [3.11, 8.51, 19.069], [4.323, 1.73, 21.811], [7.339, 4.204, 20.834], [7.444, 5.629, 16.325], [4.033, 6.515, 17.041], [5.236, 5.782, 19.228], [6.396, 0.968, 17.761], [8.874, 6.065, 12.052], [3.572, 3.809, 13.052], [4.768, 4.242, 21.406], [3.828, 7.467, 14.915], [9.666, 8.308, 20.24], [2.857, 3.33, 15.396], [8.254, 2.615, 15.086], [10.48, 4.434, 20.888], [6.924, 6.273, 13.043], [5.748, 0.798, 11.473], [1.362, 7.363, 17.704], [7.371, 4.39, 14.219], [8.192, 9.98, 18.174], [4.905, 9.326, 14.834], [7.928, 1.626, 13.049], [9.727, 8.414, 14.949], [6.29, 0.633, 20.15], [0.88, 9.705, 18.102], [2.593, 4.76, 21.103], [5.996, 0.086, 13.615], [1.465, 3.904, 12.382], [10.036, 0.141, 15.663], [7.841, 2.36, 10.419], [1.286, 9.598, 21.376], [2.599, 8.66, 16.425], [0.875, 4.762, 15.191]]}, "run_times": ["melt and quench of 2 cells with the learned potential PET-MAD, 64 runs (180 atoms): 2,544 to 5,465 s each on 4 vCPUs (AMD EPYC, Intel Xeon).", "r²SCAN relaxation, 127 runs (180 atoms): 558 to 12,392 s each on 16 vCPUs (AMD EPYC, Intel Xeon).", "HSE06 single point, 4 runs (180 atoms): 775 to 987 s each on 16 vCPUs (AMD EPYC, Intel Xeon)."]}